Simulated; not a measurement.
{"formula": "C10H13NO", "space_group": "P2_1", "property": "band gap", "method": {"name": "HSE06, without phonons or spin–orbit coupling, but for the values that name the coupling", "program": "dft", "known_error": "In our tests on crystals of molecules or rare-gas atoms, HSE06's gap was 2 to 4.6 eV narrower than our G₀W₀'s and 3.8 narrower than one measured band gap, though 0.3 above one edge of absorption."}, "notes": ["Coordinates of k are in the reciprocal axes of the conventional cell."], "structure": {"cell": {"a": 4.968, "b": 9.931, "c": 9.386, "beta": 105.72}, "sites": [["C", "2a", 0.0309, 0, 0.0855], ["C", "2a", 0.1196, 0.9005, 0.1919], ["C", "2a", 0.1345, 0.0036, 0.9621], ["C", "2a", 0.185, 0.4327, 0.4412], ["C", "2a", 0.2893, 0.6177, 0.6338], ["C", "2a", 0.3168, 0.8053, 0.1763], ["C", "2a", 0.3294, 0.9085, 0.9454], ["C", "2a", 0.3438, 0.5632, 0.4925], ["C", "2a", 0.4221, 0.8104, 0.0526], ["C", "2a", 0.4307, 0.7014, 0.2914], ["H", "2a", 0.0402, 0.9506, 0.5846], ["H", "2a", 0.0402, 0.8989, 0.2887], ["H", "2a", 0.0665, 0.0808, 0.8788], ["H", "2a", 0.0665, 0.6384, 0.6169], ["H", "2a", 0.1185, 0.5752, 0.9013], ["H", "2a", 0.0591, 0.6906, 0.3453], ["H", "2a", 0.2413, 0.3556, 0.5269], ["H", "2a", 0.2312, 0.3943, 0.3413], ["H", "2a", 0.3561, 0.5445, 0.7231], ["H", "2a", 0.4047, 0.711, 0.6681], ["H", "2a", 0.4109, 0.9133, 0.8494], ["H", "2a", 0.4225, 0.2372, 0.9573], ["H", "2a", 0.4323, 0.0462, 0.4897], ["O", "2a", 0.3308, 0.1546, 0.6923], ["N", "2a", 0.2652, 0.6646, 0.3762]], "relaxed_in": "r²SCAN+rVV10", "starting_structure": "a measured one from the Crystallography Open Database"}, "values": {"band_gap_eV": 4.92, "gap_type": "direct", "valence_top_at": "zone-boundary point k = (0.5, 0, −0.5)", "conduction_bottom_at": "zone-boundary point k = (0.5, 0, −0.5)", "least_direct_gap_eV": 4.92, "band_gap_with_spin_orbit_eV": 4.92}, "ground_state": {"method": "r²SCAN+rVV10", "program": "dft", "energy_above_hull_meV_per_atom": 112, "band_gap_eV": 4.15, "magnetic_order": "none"}, "notes_on_the_results": {"notes": ["Spin–orbit coupling doesn't change the gap in r²SCAN on this structure, and so is taken not to change HSE06's.", "The remaining notes are on the crystal's structure and ground state.", "Its volume ends 6% smaller than in the measured structure from which it began. The calculation leaves out thermal and zero-point expansion."]}, "run_times": {"this_property": ["HSE06 single point with band energies (50 atoms, 12 k-points, bands at 6 k-points): 30 s on 16 vCPUs (Intel Xeon).", "r²SCAN single point, 2 runs (50 atoms): 6 s (24 k-points) and 22 s (96 k-points) on 16 vCPUs.", "r²SCAN single point with band energies, 2 runs (50 atoms, 24 k-points): 9 s (bands at 10 k-points) and 55 s (bands at 74 k-points) on 16 vCPUs (Intel Xeon).", "r²SCAN+SOC single point with band energies (50 atoms, 24 k-points, with a search for the band edges over many further k-points): 87 s on 16 vCPUs (AMD EPYC).", "Together these used 56 vCPU-minutes.", "Of these, the runs added for a study of the band edges with spin–orbit coupling (methods run: r²SCAN, r²SCAN+SOC) used 48 vCPU-minutes.", "A calculation may also rest on runs that weren't added for it."]}}